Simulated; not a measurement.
{"formula": "Mg2HgS3", "space_group": "Fdd2", "property": "point defect", "of": {"defect": "La on Hg's site"}, "method": {"name": "r²SCAN supercell at one k-point, searched from several starting structures in PBEsol, corrected for its size, and set against HSE06's band edges", "program": "VASP 6.6.1, with our DFT code for the band edges and the permittivity, and pydefect 0.10.1 for the correction"}, "notes": ["Charges from +1 to −1 were calculated, in a supercell of 72 atoms whose images lie 11.5 Å apart. There, at one mean-value k-point, away from Γ, VASP relaxed twelve defect structures with PBEsol, and then, with r²SCAN, the best at each charge that the defect held. A relaxation stops, often at its first step in the second functional, once it is predicted to gain under 4 meV more in the first or 8 meV in the second, and that gain is counted. One that runs out of steps may have up to 50 meV left. The size correction (after Kumagai and Oba) uses a static permittivity of 9.1 to 9.9 by axis.", "Where La has a partly filled d or f shell, its levels are less sure, since r²SCAN misplaces such a shell.", "The remaining notes are on the crystal's structure and ground state.", "The gap in r²SCAN is typically 20 to 30% too narrow, by our tests."], "caution": "Some of these results are doubtful; see the notes after them.", "values": {"host_band_gap_eV": 2.75, "stable_charges": null, "transition_levels": [{"charges": "+1/0", "above_valence_band_eV": null, "below_conduction_band_eV": null}, {"charges": "0/-1", "above_valence_band_eV": null, "below_conduction_band_eV": null}], "formation_energy_with_fermi_level_at_valence_band_top_eV": {"+1": -0.28, "0": null, "-1": 4.97}, "formation_energy_with_fermi_level_in_mid_gap_eV": 1.09, "growth_for_these_energies": {"favours_the_defect": "most", "chemical_potentials_from_elements_at_0_K_eV": {"La": -5.57, "Hg": 0.0}, "in_equilibrium_with": ["the phases into which the crystal would decompose, in its place", "elemental Hg", "solid HgS from the Materials Project", "solid La₂S₃ from the Materials Project"]}, "unpaired_electrons": {"+1": 0, "0": 1, "-1": 0}}, "structure": {"cell": {"a": 8.116, "b": 24.353, "c": 11.504}, "sites": [["Mg", "8a", 0, 0, 0], ["Mg", "8a", 0, 0, 0.4986], ["Mg", "16b", 0.0015, 0.1657, 0.4978], ["Hg", "16b", 0.0004, 0.3312, 0.4989], ["S", "16b", 0, 0.2455, 0.3684], ["S", "16b", 0.0102, 0.0811, 0.875], ["S", "16b", 0.0092, 0.4173, 0.8775]], "relaxed_in": "r²SCAN", "starting_structure": "a calculated one from the Alexandria database"}, "ground_state": {"method": "r²SCAN", "program": "our DFT code", "energy_above_hull_meV_per_atom": 34, "magnetic_order": "none"}, "notes_on_the_results": {"notes": ["Aligned by the mean electrostatic potential, HSE06's valence-band top lies 0.40 eV below r²SCAN's, and its conduction-band bottom 0.15 eV above r²SCAN's, whose gap is 2.20 eV with the supercell's settings. These values leave out spin–orbit coupling, which hardly changes the ground state's gap. Unless it is said below, a deep level stays put while those edges move, so its depth changes by that edge's shift.", "At a charge of +1, it has 4 S at 2.73 to 2.77 Å, where Hg had 4 S at 2.57 Å. At a charge of −1, it has 4 S at 2.68 to 2.84 Å and 1 Hg at 3.06 Å, where Hg had 4 S at 2.57 Å, and one Hg atom has moved 1.4 Å towards the defect's site. At a charge of 0 the defect has the localised electron. 36% of its orbital is on one Hg, with 41% in all on three S and 9% on one La nearby. The Hg's 4 bonds to S, of 2.54 to 2.64 Å, lengthen by between 0.16 and 0.27 Å. The Hg moves 0.42 Å relative to those neighbours.", "These energies put the crystal 34 meV per atom above its competing phases of other formulas, so it is taken as level with them, which narrows the chemical potentials' range or fixes them.", "The following capture's numbers are only for information, and aren't settled, since the energy of one of its two charges isn't. At a charge of 0 the defect can capture a hole from the valence-band top, which frees 2.57 eV. The atoms then move, by 9.1 amu^½ Å in mass-weighted distance, and give 0.99 eV to phonons, so the emission peaks at 1.58 eV. Of that relaxation, 0.14 eV is the correction for the cell's size, mostly for the ions' polarisation beyond it. The motion and its forces are only those within the cell. By the forces that set off that motion, the phonons' mean energy is 24 meV, and so the Huang–Rhys factor is 41. That makes the band 0.36 eV wide at half its height in the cold, and 0.55 eV at 300 K. The two states' parabolas cross 0.63 eV up, which is the classical barrier to capture without light. Any error in HSE06's gap passes into these energies.", "At a charge of 0 the electron is loosely trapped. In our tests such ones came out up to 1.1 eV deeper than in HSE06, so that charge's energy and levels aren't settled.", "These numbers aren't settled, and are only for information. The charges that came out stable are +1, 0 and −1. With the Fermi level at the valence-band top, the formation energy came out at 2.28 eV at a charge of 0. A localised carrier's energy is from an orbital of the distorted cell without it, and moves with its band edge from r²SCAN to HSE06. Counted from the valence-band top, the runs put the level (+1/0) at 2.56 eV and the level (0/−1) at 2.69 eV.", "With the Fermi level less than 0.28 eV above the valence-band top its energy is below zero, so it would form until it had pushed the Fermi level back.", "Only the nearest neighbours are listed, so longer bonds may be left out. HSE06 often makes so wide a gap too narrow, by a few tenths of an eV or, in the widest, by over 2 eV, so levels may lie further from one edge or both than is given, and one just inside the true gap may be missed. The edges' error also passes into the formation energies of charged states, and of those with a shallow or localised carrier."], "on_the_method": {"known_error": "Twenty donors' levels were 0.15 eV from measured ones on average, but the seven deeper than 0.1 eV were 0.4 off and the worst 1.4; formation energies were 0.5 eV off for Schottky and Frenkel pairs, nearly all in halides, and a like calculation of neutral oxygen vacancies was 0.8 eV off."}}, "run_times": {"this_property": ["Our DFT code, r²SCAN single point (24 atoms, 25 k-points): 18 s on 4 vCPUs (AMD EPYC).", "Our DFT code, HSE06 single point (24 atoms, 25 k-points): 1.7 min on 32 vCPUs (AMD EPYC).", "Our DFT code, r²SCAN single point with band energies (24 atoms, 32 k-points, bands at 4 k-points): 32 s on 4 vCPUs (AMD EPYC).", "Our DFT code, r²SCAN DFPT Γ-point phonons, permittivity and Born charges with their ground state (24 atoms, 32 k-points, further k-points of its own for the field's response): 3.4 min on 16 vCPUs (AMD EPYC).", "pydefect, finite-size charge corrections, 15 runs: 2 to 5 s each on 4 vCPUs (AMD EPYC), summing to 43 s.", "Its runs, timed or not, include those on the perfect crystal, and any on an element, but not those behind its hull of competing phases."]}}